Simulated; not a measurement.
{"formula": "Tl2HI2", "space_group": "C2/m", "property": "band gap", "method": {"name": "HSE06, without phonons or spin–orbit coupling, but for the values that name the coupling", "program": "dft", "known_error": "In our tests on ten halides of Tl or Pb, HSE06 without spin–orbit coupling missed the measured gap by 0.3 eV on average, either way."}, "notes": ["HSE06's band edges were sought on its k-mesh, at points where the ground state's bands lie at or near their edges, and where its own levels pointed to a narrower gap. So a place that symmetry doesn't fix is usually taken from those bands, and is only rough.", "The change that spin–orbit coupling makes to the gap is from HSE06 made self-consistent with it.", "In our tests on five halides of Tl or Pb, HSE06's gap with the coupling was 0.4 to 1.0 eV narrower than the measured one.", "Coordinates of k are in the reciprocal axes of the conventional cell."], "values": {"band_gap_eV": 2.56, "gap_type": "indirect, but nearly direct", "valence_top_at": "zone-boundary point k = (1, 0, 0)", "conduction_bottom_at": "near k = (0.83, 0, 0.19)", "least_direct_gap_eV": 2.58, "least_direct_gap_at": "zone-boundary point k = (1, 0, 0)", "band_gap_with_spin_orbit_eV": 2.22, "gap_type_with_spin_orbit": "direct, or nearly so", "least_direct_gap_with_spin_orbit_eV": 2.22}, "structure": {"cell": {"a": 10.64, "b": 7.825, "c": 8.169, "beta": 96.64}, "sites": [["Tl", "8j", 0.1009, 0.2365, 0.7313], ["H", "4g", 0, 0.4524, 0], ["I", "4i", 0.1813, 0, 0.0978], ["I", "4i", 0.3318, 0, 0.5968]], "relaxed_in": "r²SCAN+rVV10", "starting_structure": "a calculated one from the Alexandria database"}, "ground_state": {"method": "r²SCAN+rVV10", "program": "dft", "energy_above_hull_meV_per_atom": 67, "band_gap_eV": 2.23, "band_gap_with_spin_orbit_eV": 1.93, "magnetic_order": "none"}, "notes_on_the_results": {"notes": ["At their nearest, the two edges' k-points lie 0.17 Å⁻¹ apart."]}, "run_times": {"this_property": ["HSE06 single point with band energies, 2 runs (10 atoms): 25 s (16 k-points, bands at 3 k-points) and 34 s (30 k-points, bands at 5 k-points) on 16 vCPUs (Intel Xeon).", "HSE06+SOC single point with band energies (10 atoms, 16 k-points, bands at 3 k-points): 5.7 min on 16 vCPUs (Intel Xeon).", "Together these used 1.8 vCPU-hours."]}}